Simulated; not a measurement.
{"formula": "La2MgO2Se2", "space_group": "P-4m2", "property": "large polarons", "method": {"name": "r²SCAN, by Fröhlich's model and Feynman's solution of it, from the band masses, the Born charges and the vibrations at Γ", "program": "dft", "known_error": "In our tests on six simple semiconductors and halides, the electrons' coupling lay within 20% of the value that follows from measurements in five (listed by Devreese, arXiv:cond-mat/0004497) and was half of it in CuCl (whose measured phonon we took from memory), and holes, edges of d or f bands and compounds of Pb, Bi or Po weren't tested."}, "notes": ["Spin–orbit coupling is left out. Where an edge is made of the levels of Se, other than s levels, it can change that carrier's mass severalfold, and the other values change with the mass.", "Masses are in electron masses, at the polar phonons' energy from each band edge, and α is the Fröhlich coupling. The model leaves out short-range forces, which can trap a carrier whatever its α.", "The remaining notes are on the crystal's structure and ground state.", "The gap in r²SCAN is typically 20 to 30% too narrow, by our tests."], "values": {"electron_frohlich_coupling": 2.51, "electron_polaron_binding_meV": 99, "electron_polaron_mass_m_e": 1.5, "hole_frohlich_coupling": 3.41, "hole_polaron_binding_meV": 136, "hole_polaron_mass_m_e": null, "mean_longitudinal_polar_phonon_meV": 38}, "structure": {"cell": {"a": 4.05, "c": 9.328}, "sites": [["La", "2g", 0, 0.5, 0.3675], ["Mg", "1a", 0, 0, 0], ["O", "1c", 0.5, 0.5, 0.5], ["O", "1d", 0, 0, 0.5], ["Se", "2g", 0, 0.5, 0.825]], "relaxed_in": "r²SCAN", "starting_structure": "a calculated one, made by putting other elements into a structure from the Materials Project or the Crystallography Open Database and relaxing it with the learned potential PET-OMat"}, "ground_state": {"method": "r²SCAN", "program": "dft", "energy_above_hull_meV_per_atom": 53, "magnetic_order": "none"}, "notes_on_the_results": {"notes": ["ε∞ is 5.19 and ε₀ is 16.0, and 1/ε∞ − 1/ε₀, as a mean over directions, is 0.129. The longitudinal polar modes that screen most lie between 11 and 65 meV. One mean stands for them only roughly.", "Electrons, at Z: the conductivity mass is 0.68, and α uses ⟨√m⟩² = 0.98. Summed over the polar modes, α is 2.51, and with a mean phonon of 38 meV the length √(ħ/2mω) is 10.1 Å. The polaron is bound by 98.5 meV, and its mass is 1.5. With the band's anisotropy, the coupling adds to the polaron's mass, to first order, as α = 3.51 would in a round band. By direction and band, the masses run from about 0.44 to 29 or more, so one mass stands for them only roughly.", "Holes, at Γ: the conductivity mass is 1.1, and α uses ⟨√m⟩² = 1.8, over 2 bands. Summed over the polar modes, α is 3.41, and with a mean phonon of 38 meV the length √(ħ/2mω) is 7.5 Å. The polaron is bound by 136 meV, and its mass is 3.3. With the band's anisotropy, the coupling adds to the polaron's mass, to first order, as α = 5.15 would in a round band. The bands' mixing, which is left out, would make the polaron heavier. By direction and band, the masses run from about 0.29 to 40 or more, so one mass stands for them only roughly. The conductivity mass and the polaron's mass are unsure, since they depend on how the band is interpolated and averaged between the calculated directions. The band is no ellipsoid, and by a rough estimate its warping could change the polaron's mass by over a fifth. So the polaron's mass counts as no value. Another valley at R, 0.06 eV further from the gap, is left out.", "Each band within 0.12 eV of an edge is calculated out to 0.4 Å⁻¹ from it, and interpolated smoothly between the calculated directions. The conductivity mass is from the carriers' mean squared speed in those bands, by Boltzmann's weights. Their kT is set to two fifths of the phonons' energy, so that a parabolic band's current would be carried at that energy.", "For the coupling and the range of masses, a band is taken as a parabola in each direction, which understates α and the polaron's mass where it flattens further out. Where it doesn't reach the phonons' energy, the parabola is fitted where it comes nearest to that, and is rough. In the coupling, a split-off band counts by its Boltzmann factor at 300 K, or is left out if it's over 0.04 eV away and flat in some direction. A polaron's mass is the conductivity mass times the factor that Feynman's whole solution gives for the ellipsoid that best fits its band."]}, "run_times": {"this_property": ["r²SCAN DFPT Γ-point phonons, permittivity and Born charges with their ground state (7 atoms, 64 k-points, further k-points of its own for the field's response): 60 s on 4 vCPUs (AMD EPYC).", "r²SCAN single point with band energies, 5 runs (7 atoms, 64 k-points): from 5 s (bands at 4 k-points) to 12 s (bands at 49 k-points) on 4 vCPUs (AMD EPYC), summing to 41 s.", "r²SCAN single point with band energies (7 atoms, 64 k-points, bands at 338 k-points): 41 s on 4 vCPUs (Intel Xeon).", "Together these used 9.5 vCPU-minutes."]}}